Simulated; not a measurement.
{"formula": "PrMnB4", "space_group": "Pbam", "property": "Bader charges", "method": {"name": "r²SCAN, with Bader's analysis of the density", "program": "our DFT code", "known_error": "In our tests on ten compounds of lanthanides with 4f in the core, our DFT code's charge on the lanthanide was 0.03 to 0.08 e higher than VASP's, and no other element's differed by more."}, "notes": ["A Bader charge is not an oxidation state: in a salt it's usually smaller, and in an alloy it also counts how the atoms share the space.", "Our own script averages the atoms' charges, and gives any maximum of the density on a bond between two like atoms of a non-metal or metalloid to those atoms.", "Electrons between the atoms, as in an electride, count as an atom's unless the density has a maximum there.", "The remaining notes are on the crystal's structure and ground state.", "A real form can lie above another if it is made at high pressure or temperature. DFT can also misrank two forms, as r²SCAN puts rutile above anatase, and hcp Co above bcc.", "Pr is calculated as trivalent, with its 4f electrons held in the core, so their moment and levels are left out. Its PAW file is pslibrary's, regenerated with an added f projector that was set by agreement with VASP.", "r²SCAN can give a metal moments that are too large, or that the real one lacks, and can choose the wrong order."], "caution": "The crystal's structure or ground state is in some doubt; see the notes after the results.", "structure": {"cell": {"a": 6.089, "b": 11.819, "c": 3.568}, "sites": [["Pr", "4g", 0.1249, 0.1515, 0], ["Mn", "4g", 0.1311, 0.4149, 0], ["B", "4h", 0.0216, 0.6872, 0.5], ["B", "4h", 0.1106, 0.5453, 0.5], ["B", "4h", 0.1422, 0.9668, 0.5], ["B", "4h", 0.2211, 0.8175, 0.5]], "relaxed_in": "r²SCAN", "starting_structure": "a calculated one from the Materials Project"}, "values": {"mean_charges_e": {"Pr": 1.6, "Mn": 0.74, "B": -0.59}, "mean_basin_volumes_Å3": {"Pr": 16.4, "Mn": 10.2, "B": 9.4}}, "ground_state": {"method": "r²SCAN", "program": "our DFT code", "energy_above_hull_meV_per_atom": 60, "magnetic_order_without_4f_moments": "antiferromagnetic"}, "notes_on_the_results": {"notes": ["The remaining notes are on the crystal's structure and ground state.", "Another structure of this formula, one built by analogy with a form of PrNiB₄, in space group I4/mmm, lies 22 meV per atom below the crystal."]}, "run_times": {"this_property": ["Our DFT code, r²SCAN single point with Bader charges (48 atoms, 192 k-points, spin-polarised): 2.0 min on 16 vCPUs (AMD EPYC)."]}}